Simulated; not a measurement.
{"reaction": "PtMe2(cod) + NH3 → PtMe(NH2)(cod) + CH4", "what": "Exchange of Me in (1,5-cyclooctadiene)dimethylplatinum with NH3, in the gas", "ligands": {"Me": "methyl", "cod": "1,5-cyclooctadiene", "NH2": "amido"}, "about": "Each species is calculated as one uncharged molecule in vacuum, in its lowest form found, whatever its form in a real solid, liquid or vapour. Molecules are chosen to fill series, and some have never been made.", "series": ["Exchange of Me in PtMe2(cod) with a co-reactant, in the gas"], "method": {"program": "The DFT code, in Gaussian basis sets, with all electrons and scalar relativity (X2C).", "structures": "Shapes, conformers and spins were searched with the learned potential OrbMol-v2. The lowest few of each spin were then relaxed in PBE0-D3(BJ), which also gave the harmonic vibrations. That used x2c-TZVPPall on C and H, and the energies' basis on other atoms.", "energies": "Single points on those structures, each with a search for lower electronic states, in x2c-TZVPPall (quadruple zeta from K on) with added diffuse functions, and with no counterpoise correction. Open shells are unrestricted, and so is a singlet where that lowers it. Each species has the spin that is lowest in ωB97M-V, which is the main method. ωB97M(2) is a double hybrid. Its second-order term can fail badly for a partly filled d shell, above all in the first row.", "CCSD(T)": "On restricted Hartree–Fock orbitals, in x2c-TZVPPall, plus MP2's change on going to x2c-QZVPPall with added diffuse functions. Hf to Hg instead have cc-pwCVTZ-PP and cc-pwCVQZ-PP, with core potentials. The valence is correlated, with any shells just under it, and the rest is frozen. It isn't extrapolated to a complete basis.", "thermal_terms": "An ideal gas at 1 bar, of rigid rotors with PBE0-D3(BJ)'s unscaled harmonic vibrations. The entropy of modes under about 100 cm⁻¹ is damped by Grimme's formula. Only one conformer counts, so entropies and free energies of floppy molecules are rough. All the methods share these terms, and the spin–orbit shift.", "charges_and_bond_orders": "Intrinsic charges and spin populations come from the DFT code's own form of intrinsic atomic orbitals, and bond orders are Wiberg–Mayer indices in similar orbitals.", "spin_orbit_coupling": "Its shift is that of self-consistent two-component PBE0, in a triple-zeta basis with spin–orbit core potentials on heavy atoms. A light degenerate radical has its first-order lowering instead, and a free F, Cl or Br atom has its hydride's shift plus that lowering (an atom's from the DFT code's built-in PBE atom)."}, "check_against_measurements": "This reaction counts as unchecked, as the check had too few cases like it. On 30 measured exchange enthalpies (nearly all the mean, per ligand, of replacing all of a centre's halides, methyls or hydrides with HF or water), ωB97M-V is off by a mean of 5 kJ/mol (11%), and passes the marks that were set beforehand.", "check_of_the_search": "Of 139 random reactions that were searched again, with 2.5 times the effort and other random starts, 0 of 263 species and 2 of 32 saddles came out over 4 kJ/mol lower. The largest fall in a barrier was 41 kJ/mol (13%). The reaction enthalpies moved by a mean of 0.1 kJ/mol (0.04%). That leaves out 1 whose repeat hadn't ended.", "products_less_reactants": {"enthalpy_at_298_K_kJ_per_mol": {"ωB97M-V": -13.1, "PBE0-D3(BJ)": -16.4, "r²SCAN-D4": -23.2, "ωB97M(2)": -17.0, "CCSD(T)": -16.8}, "agreement": "The 5 values agree on its sign. They span 10 kJ/mol, or 78% of ωB97M-V's.", "its_parts_kJ_per_mol": {"ωB97M-V electronic energy": -13.1, "spin–orbit shift": -0.1, "PBE0-D3(BJ) zero-point energy": 1.2, "heating to 298 K": -1.1}, "PBE0-D3(BJ)_entropy_at_298_K_J_per_mol_K": -10, "ωB97M-V_Gibbs_energy_at_1_bar_kJ_per_mol": {"298 K": -10, "500 K": -9, "700 K": -7}, "D3(BJ)_dispersion's_part_of_PBE0's_value_kJ_per_mol": 1.7}, "barrier": {"path": "One step, in the reactant's spin, in which one molecule of the co-reactant binds to the centre, and passes a hydrogen to the leaving ligand's donor atom. No other mechanism was searched, and one may be faster. Any complex of the two reactants isn't calculated here. Where a Lewis acid meets a base such as NH3 or H2O, the barrier from their complex can be higher by 100 kJ/mol or more.", "search": "It's the lowest found in 24 tries with the learned potential OrbMol-v2, refined in PBE0-D3(BJ). It was followed downhill to both sides in PBE0-D3(BJ) too.", "check_against_measurements": "This kind of step is unchecked, as the check had no such case. A check on 9 measured activation energies (of β-hydride elimination from alkyls of B, Al and Ga, and of the decay of SiH4, Si2H6 and GeH4) missed its marks, as only 5 gave a saddle in PBE0. With ωB97M-V added for such saddles, 9 of the same cases give one, and ωB97M-V is off by a mean of 10 kJ/mol (6.3%), and most on Si2H6, whose saddle lies under its products. Its changes between like molecules are 83% off, and too few are clear for a verdict.", "from_the_separate_reactants_to_the_saddle_without_tunnelling": {"enthalpy_at_298_K_kJ_per_mol": {"ωB97M-V": 159.7, "PBE0-D3(BJ)": 145.5, "r²SCAN-D4": 141.3, "ωB97M(2)": 156.1, "CCSD(T)": 159.7}, "agreement": "The 5 values agree on its sign. They span 18 kJ/mol, or 12% of ωB97M-V's.", "its_parts_kJ_per_mol": {"ωB97M-V electronic energy": 171.3, "spin–orbit shift": -0.9, "PBE0-D3(BJ) zero-point energy": -5.9, "heating to 298 K": -4.8}, "PBE0-D3(BJ)_entropy_at_298_K_J_per_mol_K": -157, "ωB97M-V_Gibbs_energy_at_1_bar_kJ_per_mol": {"298 K": 206, "500 K": 238, "700 K": 269}, "D3(BJ)_dispersion's_part_of_PBE0's_value_kJ_per_mol": -15.0}, "saddle_in_PBE0-D3(BJ)": {"imaginary_wavenumber_cm⁻¹": 1537, "breaking": [{"bond": "N–H", "length_Å": 1.299, "order": 0.43}, {"bond": "Pt–C", "length_Å": 2.492, "order": 0.14}], "forming": [{"bond": "C–H", "length_Å": 1.408, "order": 0.44}, {"bond": "Pt–N", "length_Å": 2.172, "order": 0.34}], "moving_hydrogen's_intrinsic_charge_e": 0.25, "centre's_intrinsic_charge_e": 1.0, "atoms_Å": "Pt 0.000 0.000 0.000; C 2.019 1.191 -0.846; H 1.957 1.634 0.153; H 3.005 0.725 -0.934; H 1.946 2.021 -1.555; C -1.124 1.513 -0.810; H -0.500 2.112 -1.474; H -1.545 2.163 -0.041; H -1.945 1.083 -1.388; C 0.358 -0.024 3.024; C 1.683 -0.553 2.465; C 1.558 -1.198 1.111; C 0.565 -2.073 0.735; C -0.493 -2.603 1.670; C -1.795 -1.805 1.598; C -1.569 -0.346 1.304; C -0.575 0.480 1.934; H 0.574 0.793 3.715; H -0.146 -0.787 3.621; H 2.380 0.281 2.360; H 2.152 -1.253 3.168; H 2.434 -1.128 0.476; H 0.710 -2.623 -0.188; H -0.100 -2.609 2.687; H -0.690 -3.647 1.416; H -2.373 -1.930 2.523; H -2.416 -2.207 0.794; H -2.467 0.165 0.968; H -0.828 1.533 2.016; N 0.386 -0.573 -2.059; H 1.251 0.275 -1.593; H -0.312 -0.282 -2.730; H 0.654 -1.529 -2.249"}}, "rates": {"method": "Transition-state theory for this one path, with no tunnelling or recrossing, for a free precursor molecule in 100 Pa of the co-reactant. It's capped where the step or its reverse would outrun the collisions of hard spheres 5 Å across. Where the two bind by over about 90 kJ/mol, most of the precursor can be held as their complex, and reacts more slowly than this. It's the forward rate alone, in the high-pressure limit, so a small molecule at a reactor's pressure can be far slower, and a surface far faster. The rates aren't checked against measurements, and an error of 10 kJ/mol changes one 8-fold at 300 °C. The methods share their entropies, whose error can be tenfold too, and isn't in the spread.", "200 °C": {"log10_of_the_rate_per_s": {"ωB97M-V": -15.8, "PBE0-D3(BJ)": -14.3, "r²SCAN-D4": -13.8, "ωB97M(2)": -15.4, "CCSD(T)": -15.8}, "spread_across_methods_in_powers_of_ten": 2.0, "in_ωB97M-V": {"set_by": "the saddle", "ΔH_kJ_per_mol": 161, "log10_of_the_prefactor_of_exp(−ΔH/RT)_per_s": 1.9}}, "300 °C": {"log10_of_the_rate_per_s": {"ωB97M-V": -12.6, "PBE0-D3(BJ)": -11.3, "r²SCAN-D4": -11.0, "ωB97M(2)": -12.3, "CCSD(T)": -12.6}, "spread_across_methods_in_powers_of_ten": 1.7, "in_ωB97M-V": {"set_by": "the saddle", "ΔH_kJ_per_mol": 162, "log10_of_the_prefactor_of_exp(−ΔH/RT)_per_s": 2.1}}, "400 °C": {"log10_of_the_rate_per_s": {"ωB97M-V": -10.4, "PBE0-D3(BJ)": -9.3, "r²SCAN-D4": -9.0, "ωB97M(2)": -10.1, "CCSD(T)": -10.4}, "spread_across_methods_in_powers_of_ten": 1.4, "in_ωB97M-V": {"set_by": "the saddle", "ΔH_kJ_per_mol": 163, "log10_of_the_prefactor_of_exp(−ΔH/RT)_per_s": 2.3}}}, "species": [{"species": "PtMe2(cod)", "name": "(1,5-cyclooctadiene)dimethylplatinum", "formula": "C10H18Pt", "spin": "singlet", "spins_tried": ["singlet", "triplet"], "starts_relaxed": {"by the learned potential": 46, "by DFT, until clearly higher": 3}, "in_PBE0-D3(BJ)": {"bonds_to_the_centre": [{"ligand": "Me", "count": 2, "distances_Å": {"Pt–C": 2.052}, "bond_order": 0.7, "relaxed_force_constant_N_per_m": 246, "ligand's_intrinsic_charge_e": -0.34}, {"ligand": "cod", "count": 1, "binds": "by 4 of its 4 possible donor atoms", "distances_Å": {"Pt–C": [2.199, 2.2, 2.223, 2.224]}, "sum_of_those_bonds'_orders": 1.37, "ligand's_intrinsic_charge_e": -0.09}], "angles_degrees": {"C–Pt–C": [86], "C–Pt–cod": [137]}, "centre's_charge_e": {"intrinsic": 0.76, "Bader": 0.41}, "dipole_moment_D": 3.68, "highest_filled_level_eV": -6.27, "orbital_gap_eV": 5.4, "zero_point_energy_kJ_per_mol": 672.9, "entropy_at_298_K_J_per_mol_K": 458, "strongest_harmonic_infrared_bands_[cm⁻¹,km/mol]": [[3016, 110], [3027, 66], [3076, 68], [3089, 60], [3112, 85]], "atoms_Å": "Pt 0.000 0.000 0.000; C 1.460 0.282 -1.415; H 2.051 1.163 -1.147; H 2.141 -0.571 -1.490; H 1.032 0.471 -2.402; C -0.978 1.571 -0.885; H -0.290 2.379 -1.144; H -1.772 1.978 -0.252; H -1.433 1.224 -1.818; C -0.377 -0.507 3.037; C 1.112 -0.679 2.710; C 1.383 -1.113 1.297; C 0.659 -2.043 0.577; C -0.496 -2.848 1.123; C -1.861 -2.201 0.861; C -1.856 -0.701 0.952; C -1.177 0.057 1.886; H -0.471 0.168 3.890; H -0.812 -1.454 3.356; H 1.619 0.277 2.858; H 1.573 -1.380 3.416; H 2.366 -0.849 0.919; H 1.114 -2.422 -0.332; H -0.350 -3.019 2.190; H -0.484 -3.836 0.659; H -2.613 -2.618 1.543; H -2.189 -2.463 -0.147; H -2.644 -0.206 0.392; H -1.460 1.100 1.971"}}, {"species": "NH3", "name": "ammonia", "formula": "H3N", "smiles": "N", "spin": "singlet"}, {"species": "PtMe(NH2)(cod)", "name": "amido(1,5-cyclooctadiene)(methyl)platinum", "formula": "C9H17NPt", "spin": "singlet", "spins_tried": ["singlet", "triplet"], "starts_relaxed": {"by the learned potential": 54, "by DFT, until clearly higher": 5}, "in_PBE0-D3(BJ)": {"bonds_to_the_centre": [{"ligand": "Me", "count": 1, "distances_Å": {"Pt–C": 2.05}, "bond_order": 0.72, "relaxed_force_constant_N_per_m": 250, "ligand's_intrinsic_charge_e": -0.3}, {"ligand": "NH2", "count": 1, "distances_Å": {"Pt–N": 1.956}, "bond_order": 0.64, "relaxed_force_constant_N_per_m": 280, "ligand's_intrinsic_charge_e": -0.44}, {"ligand": "cod", "count": 1, "binds": "by 4 of its 4 possible donor atoms", "distances_Å": {"Pt–C": [2.112, 2.139, 2.229, 2.252]}, "sum_of_those_bonds'_orders": 1.52, "ligand's_intrinsic_charge_e": -0.16}], "angles_degrees": {"C–Pt–N": [87], "C–Pt–cod": [137], "N–Pt–cod": [135]}, "centre's_charge_e": {"intrinsic": 0.9, "Bader": 0.58}, "dipole_moment_D": 3.26, "highest_filled_level_eV": -5.78, "orbital_gap_eV": 5.12, "zero_point_energy_kJ_per_mol": 647.3, "entropy_at_298_K_J_per_mol_K": 454, "strongest_harmonic_infrared_bands_[cm⁻¹,km/mol]": [[327, 64], [420, 59], [3026, 127], [3074, 71], [3107, 60]], "atoms_Å": "Pt 0.000 0.000 0.000; C -1.732 -0.742 0.806; H -1.919 -0.258 1.769; H -2.578 -0.531 0.148; H -1.683 -1.821 0.971; N -1.064 1.507 -0.648; H -1.985 1.653 -0.264; H -0.616 2.397 -0.810; C 2.356 -0.514 1.762; C 3.005 0.376 0.696; C 2.001 1.004 -0.239; C 1.625 0.470 -1.452; C 2.081 -0.846 -2.019; C 2.120 -1.983 -0.993; C 1.008 -1.886 0.031; C 1.134 -1.246 1.274; H 3.091 -1.222 2.165; H 2.044 0.112 2.602; H 3.568 1.170 1.190; H 3.733 -0.190 0.115; H 1.774 2.050 -0.065; H 1.135 1.131 -2.159; H 1.385 -1.112 -2.816; H 3.061 -0.726 -2.497; H 3.085 -2.015 -0.486; H 2.032 -2.934 -1.522; H 0.243 -2.652 -0.043; H 0.479 -1.589 2.069"}}, {"species": "CH4", "name": "methane", "formula": "CH4", "smiles": "C", "spin": "singlet"}], "run_times": ["search over shapes, conformers and spins, with the learned potential OrbMol-v2, 4 runs (4 to 29 atoms): 11 to 465 s each on 4 vCPUs (AMD EPYC).", "PBE0-D3(BJ) relaxations and vibrations, in the DFT code, 2 runs (28 to 29 atoms): 313 to 722 s each on 16 vCPUs (AMD EPYC).", "single points in four functionals, with PBE0's charges and bond orders, in the DFT code, 3 runs (28 to 33 atoms): 194 to 318 s each on 16 vCPUs (AMD EPYC).", "PBE0-D3(BJ) relaxations and vibrations, in the DFT code, 2 runs (4 to 5 atoms): 7 s each on 4 vCPUs (AMD EPYC).", "single points in four functionals, with PBE0's charges and bond orders, in the DFT code, 2 runs (4 to 5 atoms): 14 to 15 s each on 4 vCPUs (AMD EPYC).", "PBE0 single points without and with spin–orbit coupling, in the DFT code, 2 runs (28 to 29 atoms): 29 to 43 s each on 8 vCPUs (AMD EPYC).", "CCSD(T) in a triple-zeta basis, and MP2 in a quadruple-zeta one, in the DFT code, 3 runs (28 to 33 atoms): 58 to 101 s each on one H200.", "PBE0 single points without and with spin–orbit coupling, in the DFT code, 2 runs (4 to 5 atoms): 3 s each on 4 vCPUs (AMD EPYC).", "CCSD(T) in a triple-zeta basis, and MP2 in a quadruple-zeta one, in the DFT code, 2 runs (4 to 5 atoms): 3 to 5 s each on 4 vCPUs (AMD EPYC).", "search for the saddle point, with the learned potential OrbMol-v2 (33 atoms): 1,121 s on 4 vCPUs (AMD EPYC).", "PBE0-D3(BJ) saddle search and vibrations, in the DFT code (33 atoms): 1,138 s on 16 vCPUs (AMD EPYC).", "PBE0 single points without and with spin–orbit coupling, in the DFT code (33 atoms): 32 s on 16 vCPUs (AMD EPYC)."]}